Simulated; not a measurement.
{"formula": "Y3Co11B4", "space_group": "P6/mmm", "property": "phonon-limited electrical resistivity", "method": {"name": "An attempt at harmonic phonons and their coupling to each spin's electrons by linear response in PBEsol, without spin–orbit coupling", "program": "dft", "known_error": "It leaves out magnons and disorder of the spins, and in our tests it gave 0.24 to 0.79 times the measured resistivities of seven magnets that are ordered at 300 K, and Fe's current a polarisation of 21%, against 77% measured in a film (arXiv:2412.20531)."}, "notes": ["It's in PBEsol since we don't run r²SCAN's linear response on magnets.", "The remaining notes are on the crystal's structure and ground state.", "r²SCAN puts the magnetic metals Cr, Fe and Co too low in energy beside many of their compounds, so one that has been made can seem unstable, most of all where that element is among its competing phases.", "r²SCAN can give a metal moments that are too large, or that the real one lacks, and can choose the wrong order."], "caution": "The crystal's structure or ground state is in some doubt; see the notes after the results.", "values": {"resistivity_300K_microohm_cm": null}, "structure": {"cell": {"a": 5.035, "c": 9.671}, "sites": [["Y", "1a", 0, 0, 0], ["Y", "2e", 0, 0, 0.3443], ["Co", "2c", "1/3", "2/3", 0], ["Co", "3g", 0.5, 0, 0.5], ["Co", "6i", 0.5, 0, 0.1996], ["B", "4h", "1/3", "2/3", 0.352]], "relaxed_in": "r²SCAN", "starting_structure": "a calculated one from the Open Quantum Materials Database"}, "ground_state": {"method": "r²SCAN", "program": "dft", "energy_above_hull_meV_per_atom": 46, "magnetic_order": "ferromagnetic", "kind_of_order_is_decided_in_this_method": false}, "notes_on_the_results": {"notes": ["No value is given. In PBEsol it has an imaginary harmonic phonon, of 3.9i meV at q = (0.33, 0, 0.5) in the reciprocal axes of the cell that is given. In this magnetic order the crystal may distort, or be held by its atoms' own motion, or the functional may be wrong. A mode this small can also come from too few k-points. In that phonon, Co has 79% of the atoms' mean square displacement and Y 16%. That displacement is 86% in the plane of a and b and 14% along c. Of the mean square motion between Co and its nearest neighbours (Co and B), 5% is along the bonds and the rest across them. The run stops at the first phonon past about 2.5i meV, so any that it hadn't reached may be more strongly imaginary. For the linear response, the crystal was first relaxed again in PBEsol, where its volume is 3.3% smaller. The moments within its atoms' spheres are 40% below the ground state's, and its net moment is 6.85 μB per formula unit, against the ground state's 10.39.", "The remaining notes are on the crystal's structure and ground state.", "The magnetic order is undecided, since the lowest states are too close to rank with confidence."]}, "run_times": {"this_property": ["PBEsol single point, 2 runs (18 atoms, spin-polarised): 21 s (75 k-points) and 47 s (500 k-points) on 4 vCPUs (Intel Xeon).", "PBEsol relaxation (18 atoms, 256 k-points, spin-polarised, 6 steps): 31 s on 16 vCPUs (Intel Xeon).", "PBEsol DFPT electron–phonon coupling with its ground state and Boltzmann resistivity, stopped early after an imaginary phonon (18 atoms, 144 k-points, 18-point q-mesh, spin-polarised): 62 min on 60 vCPUs (Intel Xeon).", "Together these used 62 vCPU-hours."]}}